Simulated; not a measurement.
{"formula": "Tl2SrThCl8", "space_group": "Pmmm", "property": "relaxed structure and formation energy", "method": {"name": "r²SCAN+rVV10", "program": "our DFT code"}, "notes": ["The values with spin–orbit coupling rest on a further run, with no atom moved. All the others leave it out. In our tests on ThN and ThTe, the coupling raised the formation energy by 0.01 eV per atom in our DFT code, but by 0.06 and 0.03 in VASP.", "The hull is built from a list of measured and predicted phases of these elements, in the same method. Most of those were relaxed by a learned potential and then loosely by DFT, which in a few left the potential's cell as it was.", "In our tests the cohesive energies of Th to Cm missed by up to 1 eV per atom.", "Without spin–orbit coupling, which lowers free atoms of Tl, Pb, Bi and Po, the cohesive energy is too high.", "A label such as Cl1 counts that element's sites, in the structure's order.", "Our list of phases has no other structure of this formula, so none was compared.", "Thorium has no stable isotope, so this crystal is radioactive.", "Without spin–orbit coupling, the gap in r²SCAN+rVV10 of a halide of Tl or Pb is typically about 10% too narrow."], "values": {"formation_energy_eV_per_atom": -2.182, "energy_above_hull_meV_per_atom": 70, "cohesive_energy_eV_per_atom": 4.14, "band_gap_eV": 3.29, "gap_is_direct": false, "least_direct_gap_eV": 3.38, "density_g_per_cm3": 4.73, "volume_Å3_per_atom": 29.6, "magnetic_order": "none", "formation_energy_with_spin_orbit_eV_per_atom": -2.151, "band_gap_with_spin_orbit_eV": 3.22, "least_direct_gap_with_spin_orbit_eV": 3.29, "dimensions_of_bonding": 3, "is_polar": false, "nearest_neighbours_Å": {"Th–Cl": 2.77, "Sr–Cl": 2.98, "Tl–Cl": 3.08}, "neighbours": {"Tl": "8 Cl (2 at 3.08, 4 at 3.23 and 2 at 3.36 Å) [distorted TlCl₈ cube]", "Sr": "8 Cl (4 at 2.98 and 4 at 3.12 Å) [SrCl₈ cube]", "Th": "8 Cl (4 at 2.77 and 4 at 2.89 Å) [ThCl₈ cube]", "Cl1": "2 Sr at 2.98 Å and 2 Tl at 3.08 Å", "Cl2": "2 Th at 2.89 Å (114° apart) and 2 Tl at 3.36 Å", "Cl3": "1 Th at 2.77 Å, 1 Sr at 3.12 Å and 2 Tl at 3.23 Å"}, "lowest_mixture_of_other_formulas": [{"formula": "Tl2ThCl6", "space_group": "C2/c", "share_of_atoms": 0.75, "formation_energy_eV_per_atom": -2.025, "structure_is_by_analogy": true}, {"formula": "SrCl2", "space_group": "Pnma", "share_of_atoms": 0.25, "formation_energy_eV_per_atom": -2.932, "structure_is_by_analogy": true}], "energy_above_that_mixture_meV_per_atom": 70}, "structure": {"cell": {"a": 4.846, "b": 7.508, "c": 9.762}, "sites": [["Tl", "2q", 0, 0, 0.2388], ["Sr", "1f", 0.5, 0.5, 0], ["Th", "1h", 0.5, 0.5, 0.5], ["Cl", "2m", 0, 0.2679, 0], ["Cl", "2n", 0, 0.2909, 0.5], ["Cl", "4v", 0.5, 0.2811, 0.2712]], "relaxed_in": "r²SCAN+rVV10", "before_relaxation": {"source": "a calculated one from the Alexandria database", "space_group": "P2/m", "cell": {"a": 7.115, "b": 8.938, "c": 7.189, "beta": 93.01}, "sites": [["Tl", "2i", 0, 0.2411, 0], ["Sr", "1g", 0.5, 0, 0.5], ["Th", "1h", 0.5, 0.5, 0.5], ["Cl", "2m", 0.1814, 0, 0.2447], ["Cl", "2n", 0.1831, 0.5, 0.2891], ["Cl", "4o", 0.3652, 0.2709, 0.7064]]}}, "notes_on_the_results": {"notes": ["DFT reaches this structure both by itself and after a learned potential has taken the relaxation's first steps. No distortion of lower symmetry was looked for, except any that an order of spins or orbitals brings, so the crystal may be unstable against one.", "The crystal's relaxation began in space group P2/m with 12 atoms in the primitive cell, and ended within 0.03 Å of the higher symmetry of space group Pmmm.", "Through its 8 Cl, Tl shares edges with 4 Tl, 4 Sr and 4 Th. Through its 8 Cl, Sr shares edges with 8 Tl, 2 Sr and 2 Th. Through its 8 Cl, Th shares edges with 8 Tl, 2 Sr and 2 Th.", "The formation energy is relative to hcp Tl, fcc Sr (ferromagnetic in r²SCAN+rVV10, unlike the real metal; the moments lower that metal by about 8 meV per Sr atom), fcc Th and Cl₂ molecules.", "The SrCl₂ in the mixture lies 9 meV per atom below a measured form, which is in space group Fm-3m (COD 1541509).", "No moments survive from a start with parallel spins.", "The band gap is indirect, from the zone-boundary point k = (0, 0.5, 0) to the zone-boundary point k = (0.5, 0, 0.5). The least direct gap lies at the zone-boundary point k = (0.5, 0.5, 0). Here k is in the reciprocal axes of the conventional cell."], "on_the_method": {"known_error": "On compounds with a large volume per atom in our tests, it missed measured formation enthalpies by 0.06 eV per atom and volumes by 1.7% on average. Its competing phases and elements may have used any of our builds. Put on one zero, their energies agreed within 0.13 meV per atom in nine of ten, but about one magnetic run in fifty ended in another state."}}, "run_times": {"relaxation_and_ground_state": ["The learned potential PET-MAD, first guess at the structure, which DFT may not use (12 atoms): 11 s on 4 vCPUs (AMD EPYC).", "Our DFT code, r²SCAN+rVV10 single point, 3 runs (12 atoms): from 12 s (16 k-points) to 30 s (36 k-points, spin-polarised) on 4 vCPUs (Intel Xeon), summing to 62 s.", "Our DFT code, r²SCAN+rVV10 relaxation, 4 runs (12 atoms): from 9 s (36 k-points, 2 steps) to 18 s (16 k-points, 11 steps) on 16 vCPUs (Intel Xeon), summing to 56 s.", "Our DFT code, r²SCAN+rVV10 relaxation (12 atoms, 16 k-points, 4 steps): 15 s on 4 vCPUs (Intel Xeon).", "Our DFT code, r²SCAN+rVV10 single point with band energies, 2 runs (12 atoms, 36 k-points): 7 s (bands at 24 k-points) and 11 s (bands at 76 k-points) on 16 vCPUs (Intel Xeon).", "Our DFT code, r²SCAN+rVV10+SOC single point with band energies (12 atoms, 16 k-points, bands at 13 k-points): 10 s on 16 vCPUs (Intel Xeon).", "Together these used 28 vCPU-minutes."]}}